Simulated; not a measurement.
{"series": "Ions by the loss of F from TaHFₙ, in the gas", "what_changes": "the number of F ligands, n", "about": "These values are gathered from the members' own records, and the series may have further members that aren't given here. A pair of members is compared in the methods that have both. The methods disagree on it if two put it in opposite orders, each by more than any stated margin, and it's otherwise too close to tell if one is within that margin. Signs are counted likewise. A percentage is null where the mean size is within the margin. Agreement between methods doesn't show that they're right.", "quantities": [{"quantity": "the threshold at 0 K of dissociative attachment, with the electron on what is lost, in eV", "methods_and_checks": ["A threshold is the least energy that an electron has to bring for the parts at rest, with no barrier or resonance calculated, and a negative one means that the step gives out energy. Single points in PySCF, in a triple-zeta basis with diffuse functions (quadruple zeta for CCSD(T)), on ωB97X-D3(BJ) structures, with a shared spin–orbit shift and, unless the value is vertical, zero-point energy. A member may never have been made. Each ion has the lowest form that any start reached. Other isomers weren't searched for, and may lie lower. Thresholds of attachment aren't checked against measurements."], "members": [{"member": "e⁻ + TaHF → TaH + F⁻", "note": "The methods disagree on the spin of TaH: the quintet is lower in PBE0-D3(BJ) and r²SCAN-D4, by up to 0.21 eV. The relaxed TaH is taken as the triplet in every method. The spin–orbit shift, which is only rough for a transition metal's ions, is 0.32 eV for this value. Its own record has more doubts.", "ωB97M-V": 2.93, "PBE0-D3(BJ)": 3.26, "r²SCAN-D4": 3.23, "B2GP-PLYP-D3(BJ)": 2.99, "CCSD(T)": 2.95}, {"member": "e⁻ + TaHF2 → TaHF + F⁻", "note": "The singlet of TaHF2 lies too close to its triplet to be sure of its spin. The doublet of TaHF lies too close to its quartet to be sure of its spin.", "ωB97M-V": 3.6, "PBE0-D3(BJ)": 3.57, "r²SCAN-D4": 3.7, "B2GP-PLYP-D3(BJ)": 3.62, "CCSD(T)": 3.59}, {"member": "e⁻ + TaHF3 → TaHF2 + F⁻", "note": "The singlet of TaHF2 lies too close to its triplet to be sure of its spin.", "ωB97M-V": 2.69, "PBE0-D3(BJ)": 2.66, "r²SCAN-D4": 2.82, "B2GP-PLYP-D3(BJ)": 2.67, "CCSD(T)": 2.64}, {"member": "e⁻ + TaHF4 → TaHF3 + F⁻", "ωB97M-V": 2.68, "PBE0-D3(BJ)": 2.72, "r²SCAN-D4": 2.88, "B2GP-PLYP-D3(BJ)": 2.73, "CCSD(T)": 2.74}], "agreement": {"margin": 0.05, "all methods": {"on_each_member's_sign": {"agree": 4, "disagree": 0}, "on_each_pair's_order": {"agree": 5, "disagree": 0, "too_close_to_tell": 1}}, "PBE0-D3(BJ) against ωB97M-V": {"on_each_member's_sign": {"agree": 4, "disagree": 0}, "on_each_pair's_order": {"agree": 5, "disagree": 0, "too_close_to_tell": 1}, "mean_difference": 0.0775, "mean_absolute_difference_as_percent_of_the_mean_size": 3.6, "mean_absolute_difference_in_changes_between_members_as_percent_of_their_mean_size": 38.3}, "r²SCAN-D4 against ωB97M-V": {"on_each_member's_sign": {"agree": 4, "disagree": 0}, "on_each_pair's_order": {"agree": 5, "disagree": 0, "too_close_to_tell": 1}, "mean_difference": 0.182, "mean_absolute_difference_as_percent_of_the_mean_size": 6.1, "mean_absolute_difference_in_changes_between_members_as_percent_of_their_mean_size": 22.3}, "B2GP-PLYP-D3(BJ) against ωB97M-V": {"on_each_member's_sign": {"agree": 4, "disagree": 0}, "on_each_pair's_order": {"agree": 5, "disagree": 0, "too_close_to_tell": 1}, "mean_difference": 0.0275, "mean_absolute_difference_as_percent_of_the_mean_size": 1.3, "mean_absolute_difference_in_changes_between_members_as_percent_of_their_mean_size": 9.0}, "CCSD(T) against ωB97M-V": {"on_each_member's_sign": {"agree": 4, "disagree": 0}, "on_each_pair's_order": {"agree": 5, "disagree": 0, "too_close_to_tell": 1}, "mean_difference": 0.005, "mean_absolute_difference_as_percent_of_the_mean_size": 1.2, "mean_absolute_difference_in_changes_between_members_as_percent_of_their_mean_size": 12.0}}}, {"quantity": "the threshold at 0 K of dissociative ionisation, in eV", "methods_and_checks": ["A threshold is the least energy that an electron has to bring for the parts at rest, with no barrier or resonance calculated, and a negative one means that the step gives out energy. Single points in PySCF, in a triple-zeta basis with diffuse functions (quadruple zeta for CCSD(T)), on ωB97X-D3(BJ) structures, with a shared spin–orbit shift and, unless the value is vertical, zero-point energy. A member may never have been made. Each ion has the lowest form that any start reached. Other isomers weren't searched for, and may lie lower. The check that follows covers only the members that are marked as within it. On 16 measured thresholds of dissociative ionisation (of halomethanes, three hydrides and three carbonyls), ωB97M-V is off by a mean of 0.25 eV (2.1%), which passes the limit of 3% that was set beforehand, as do its trends."], "members": [{"member": "e⁻ + TaHF → TaH⁺ + F + 2 e⁻", "note": "The doublet of TaHF lies too close to its quartet to be sure of its spin.", "ωB97M-V": 13.59, "PBE0-D3(BJ)": 13.57, "r²SCAN-D4": 13.73, "B2GP-PLYP-D3(BJ)": 13.56, "CCSD(T)": 13.62}, {"member": "e⁻ + TaHF2 → TaHF⁺ + F + 2 e⁻", "note": "The singlet of TaHF2 lies too close to its triplet to be sure of its spin.", "ωB97M-V": 14.45, "PBE0-D3(BJ)": 14.39, "r²SCAN-D4": 14.55, "B2GP-PLYP-D3(BJ)": 14.47, "CCSD(T)": 14.5}, {"member": "e⁻ + TaHF3 → TaHF2⁺ + F + 2 e⁻", "ωB97M-V": 14.14, "PBE0-D3(BJ)": 14.05, "r²SCAN-D4": 14.21, "B2GP-PLYP-D3(BJ)": 14.12, "CCSD(T)": 14.14}, {"member": "e⁻ + TaHF4 → TaHF3⁺ + F + 2 e⁻", "ωB97M-V": 13.69, "PBE0-D3(BJ)": 13.59, "r²SCAN-D4": 13.77, "B2GP-PLYP-D3(BJ)": 13.7, "CCSD(T)": 13.72}], "agreement": {"margin": 0.05, "all methods": {"on_each_member's_sign": {"agree": 4, "disagree": 0}, "on_each_pair's_order": {"agree": 5, "disagree": 0, "too_close_to_tell": 1}}, "PBE0-D3(BJ) against ωB97M-V": {"on_each_member's_sign": {"agree": 4, "disagree": 0}, "on_each_pair's_order": {"agree": 5, "disagree": 0, "too_close_to_tell": 1}, "mean_difference": -0.0675, "mean_absolute_difference_as_percent_of_the_mean_size": 0.5, "mean_absolute_difference_in_changes_between_members_as_percent_of_their_mean_size": 8.9}, "r²SCAN-D4 against ωB97M-V": {"on_each_member's_sign": {"agree": 4, "disagree": 0}, "on_each_pair's_order": {"agree": 5, "disagree": 0, "too_close_to_tell": 1}, "mean_difference": 0.0975, "mean_absolute_difference_as_percent_of_the_mean_size": 0.7, "mean_absolute_difference_in_changes_between_members_as_percent_of_their_mean_size": 7.6}, "B2GP-PLYP-D3(BJ) against ωB97M-V": {"on_each_member's_sign": {"agree": 4, "disagree": 0}, "on_each_pair's_order": {"agree": 6, "disagree": 0}, "mean_difference": -0.005, "mean_absolute_difference_as_percent_of_the_mean_size": 0.1, "mean_absolute_difference_in_changes_between_members_as_percent_of_their_mean_size": 5.9}, "CCSD(T) against ωB97M-V": {"on_each_member's_sign": {"agree": 4, "disagree": 0}, "on_each_pair's_order": {"agree": 6, "disagree": 0}, "mean_difference": 0.0275, "mean_absolute_difference_as_percent_of_the_mean_size": 0.2, "mean_absolute_difference_in_changes_between_members_as_percent_of_their_mean_size": 5.0}}}, {"quantity": "the threshold at 0 K of dissociative attachment, with the electron on what remains, in eV", "methods_and_checks": ["A threshold is the least energy that an electron has to bring for the parts at rest, with no barrier or resonance calculated, and a negative one means that the step gives out energy. Single points in PySCF, in a triple-zeta basis with diffuse functions (quadruple zeta for CCSD(T)), on ωB97X-D3(BJ) structures, with a shared spin–orbit shift and, unless the value is vertical, zero-point energy. A member may never have been made. Each ion has the lowest form that any start reached. Other isomers weren't searched for, and may lie lower. Thresholds of attachment aren't checked against measurements."], "members": [{"member": "e⁻ + TaHF → TaH⁻ + F", "note": "The doublet of TaHF lies too close to its quartet to be sure of its spin.", "ωB97M-V": 5.56, "PBE0-D3(BJ)": 5.59, "r²SCAN-D4": 5.75, "B2GP-PLYP-D3(BJ)": 5.69, "CCSD(T)": 5.5}, {"member": "e⁻ + TaHF2 → TaHF⁻ + F", "note": "The singlet of TaHF2 lies too close to its triplet to be sure of its spin. In the reference determinant of B2GP-PLYP-D3(BJ), TaHF⁻ is a mixture of spins (⟨S²⟩ is 2.18, against 2.00 for a pure triplet), which makes B2GP-PLYP-D3(BJ) less sure.", "ωB97M-V": 5.76, "PBE0-D3(BJ)": 5.85, "r²SCAN-D4": 6.12, "B2GP-PLYP-D3(BJ)": 5.9, "CCSD(T)": 5.72}, {"member": "e⁻ + TaHF3 → TaHF2⁻ + F", "ωB97M-V": 5.18, "PBE0-D3(BJ)": 5.14, "r²SCAN-D4": 5.36, "B2GP-PLYP-D3(BJ)": 5.17, "CCSD(T)": 5.02}, {"member": "e⁻ + TaHF4 → TaHF3⁻ + F", "ωB97M-V": 4.77, "PBE0-D3(BJ)": 4.88, "r²SCAN-D4": 5.16, "B2GP-PLYP-D3(BJ)": 4.86, "CCSD(T)": 4.74}], "agreement": {"margin": 0.05, "all methods": {"on_each_member's_sign": {"agree": 4, "disagree": 0}, "on_each_pair's_order": {"agree": 6, "disagree": 0}}, "PBE0-D3(BJ) against ωB97M-V": {"on_each_member's_sign": {"agree": 4, "disagree": 0}, "on_each_pair's_order": {"agree": 6, "disagree": 0}, "mean_difference": 0.0475, "mean_absolute_difference_as_percent_of_the_mean_size": 1.3, "mean_absolute_difference_in_changes_between_members_as_percent_of_their_mean_size": 15.2}, "r²SCAN-D4 against ωB97M-V": {"on_each_member's_sign": {"agree": 4, "disagree": 0}, "on_each_pair's_order": {"agree": 6, "disagree": 0}, "mean_difference": 0.28, "mean_absolute_difference_as_percent_of_the_mean_size": 5.3, "mean_absolute_difference_in_changes_between_members_as_percent_of_their_mean_size": 23.9}, "B2GP-PLYP-D3(BJ) against ωB97M-V": {"on_each_member's_sign": {"agree": 4, "disagree": 0}, "on_each_pair's_order": {"agree": 6, "disagree": 0}, "mean_difference": 0.0875, "mean_absolute_difference_as_percent_of_the_mean_size": 1.7, "mean_absolute_difference_in_changes_between_members_as_percent_of_their_mean_size": 14.6}, "CCSD(T) against ωB97M-V": {"on_each_member's_sign": {"agree": 4, "disagree": 0}, "on_each_pair's_order": {"agree": 6, "disagree": 0}, "mean_difference": -0.0725, "mean_absolute_difference_as_percent_of_the_mean_size": 1.4, "mean_absolute_difference_in_changes_between_members_as_percent_of_their_mean_size": 12.2}}}]}